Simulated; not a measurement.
{"formula": "Sc2Hf2O7", "space_group": "C2/m", "property": "lattice thermal conductivity", "of": {"temperature_K": 300}, "method": {"name": "the phonons' Boltzmann equation by relaxation times, with three-phonon and isotope scattering, and wave-like tunnelling between branches, on forces from r²SCAN", "program": "The DFT code and phono3py 4.13, with our own scripts for the force constants", "known_error": "In our tests near 300 K, some in PBEsol, crystals that were too anharmonic for this method or had imaginary modes came out at 0.3 to 4 times the measured value."}, "notes": ["The crystal is taken as perfectly ordered, and any mixing of its elements on one kind of site, as in a solid solution, would usually lower the conductivity, and greatly if their masses differ widely.", "An element's sites are numbered in the order in which the structure lists them.", "Wavevectors q are in the reciprocal axes of the conventional cell.", "The values leave out spin–orbit coupling.", "The remaining notes are on the crystal's structure and ground state.", "The gap in r²SCAN is typically 20 to 30% too narrow, by our tests."], "caution": "Some of these results are doubtful; see the notes after them.", "structure": {"cell": {"a": 6.655, "b": 8.94, "c": 5.448, "beta": 100.46}, "sites": [["Sc", "4g", 0, 0.3106, 0], ["Hf", "4i", 0.2584, 0, 0.3964], ["O", "2c", 0, 0, 0.5], ["O", "4i", 0.443, 0, 0.7411], ["O", "8j", 0.2284, 0.1831, 0.1952]], "relaxed_in": "r²SCAN", "starting_structure": "a calculated one from the Alexandria database"}, "values": {"conductivity_W_per_m_K": null}, "ground_state": {"method": "r²SCAN", "program": "dft", "energy_above_hull_meV_per_atom": 169, "magnetic_order": "none"}, "notes_on_the_results": {"notes": ["The conductivity isn't settled, since the fitted force constants give imaginary phonons, among them one of 16i cm⁻¹ at q = (0, 0, 1/2) (in the Brillouin zone of C2/m), with 83% of its kinetic energy on O (49% on O1 and 34% on O3) and 15% on Hf, so the crystal may be unstable at 0 K in this method, though the error from the fit or the k-points can be as large in a soft mode.", "With the imaginary modes simply left out, phono3py gives 1.4 W/(m K) at 300 K, as a mean over directions, with principal values from 1.2 to 1.6. That is by relaxation times and tunnelling, and without four-phonon scattering. It may be far off, and counts as no value. In our test in DFT, five real crystals with modes of up to 110i cm⁻¹ came out at 0.3 to 1.9 times their measured conductivities.", "Its harmonic spectrum, by frozen waves, leaves it unsettled whether any mode is imaginary. The lowest came out at 9i cm⁻¹ at q = (0, 0, 1/5)."]}, "run_times": {"this_property": ["Drawing of randomly displaced supercells: 2 s on 4 vCPUs (AMD EPYC).", "r²SCAN single point, 106 runs: from 10 s (33 atoms, 6 k-points) to 27 s (33 atoms, 18 k-points) on 4 vCPUs (AMD EPYC), summing to 33 min.", "r²SCAN single point, 26 runs: from 9 s (44 atoms, 12 k-points) to 16 s (55 atoms, 9 k-points) on 16 vCPUs (AMD EPYC), summing to 5.1 min.", "r²SCAN DFPT permittivity and Born charges with their ground state (11 atoms, 64 k-points, further k-points of its own for the field's response): 10 s on 16 vCPUs (AMD EPYC).", "phono3py, harmonic phonons, after a fit of force constants to given forces (11 atoms, 630 q-points): 66 s on 16 vCPUs (AMD EPYC).", "phono3py, phonon Boltzmann transport by relaxation times with three-phonon scattering, after a fit of force constants to given forces (11 atoms, 630 q-points): 2.4 min on 16 vCPUs (Intel Xeon).", "Together these used 4.5 vCPU-hours."]}}